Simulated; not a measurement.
{"formula": "Fe3RhIr12", "space_group": "P4/mmm", "property": "relaxed structure and formation energy", "method": {"name": "r²SCAN", "program": "dft", "known_error": "On magnetic metals in our tests, it missed measured formation enthalpies by 0.08 eV per atom and volumes by 2% on average. Its competing phases and elements may have used any of our builds. Put on one zero, their energies agreed within 0.13 meV per atom in nine of ten, but about one magnetic run in fifty ended in another state."}, "notes": ["A learned potential took the relaxation's first steps, and DFT finished it. No distortion of lower symmetry was looked for, except any that an order of spins or orbitals brings, so the crystal may be unstable against one.", "The values with spin–orbit coupling rest on a further run, with no atom moved and the spins started along c. All the others leave it out.", "The hull is built from a list of measured and predicted phases of these elements, in the same method. Most of those were relaxed by a learned potential and then loosely by DFT, which in a few left the potential's cell as it was.", "In our tests the cohesive energies of 22 transition metals missed by 0.4 eV per atom on average, and a compound carries its elements' errors in proportion.", "The states at the Fermi level are averaged over about 0.1 eV.", "A label such as Fe1 counts that element's sites, in the structure's order.", "The formation energy is relative to ferromagnetic bcc Fe, fcc Rh and fcc Ir.", "Our list of phases has no other structure of this formula, so none was compared.", "r²SCAN puts the magnetic metals Cr, Fe and Co too low in energy beside many of their compounds, so one that has been made can seem unstable, most of all where that element is among its competing phases. In our tests, the formation energies of CoSb, Co₂P, Zr₂Co, HfCo₂, FeGe, FeSi and Cr₃Si lay about 0.1 to 0.2 eV per atom above measured ones, but those of Pt's alloys with Cr or Fe (CrPt₃, FePt, FePt₃ and Fe₃Pt) lay about as far below.", "r²SCAN can give a metal moments that are too large, or that the real one lacks, and can choose the wrong order."], "structure": {"cell": {"a": 3.811, "c": 15.272}, "sites": [["Fe", "1a", 0, 0, 0], ["Fe", "2g", 0, 0, 0.248], ["Rh", "1b", 0, 0, 0.5], ["Ir", "1c", 0.5, 0.5, 0], ["Ir", "1d", 0.5, 0.5, 0.5], ["Ir", "2h", 0.5, 0.5, 0.2494], ["Ir", "4i", 0, 0.5, 0.1249], ["Ir", "4i", 0, 0.5, 0.3743]], "relaxed_in": "r²SCAN", "before_relaxation": {"source": "a calculated one from the Alexandria database", "space_group": "P4/mmm", "cell": {"a": 3.841, "c": 15.314}, "sites": [["Fe", "1a", 0, 0, 0], ["Fe", "2g", 0, 0, 0.2506], ["Rh", "1b", 0, 0, 0.5], ["Ir", "1c", 0.5, 0.5, 0], ["Ir", "1d", 0.5, 0.5, 0.5], ["Ir", "2h", 0.5, 0.5, 0.249], ["Ir", "4i", 0, 0.5, 0.1246], ["Ir", "4i", 0, 0.5, 0.3726]]}}, "values": {"formation_energy_eV_per_atom": -0.066, "energy_above_hull_meV_per_atom": 31, "cohesive_energy_eV_per_atom": 6.62, "band_gap_eV": 0.0, "states_at_fermi_level_per_eV_per_atom": 0.83, "unenhanced_sommerfeld_coefficient_mJ_per_K2_per_mol_of_atoms": 1.94, "density_g_per_cm3": 19.29, "volume_Å3_per_atom": 13.86, "magnetic_order": "antiferromagnetic", "kind_of_order_is_decided_in_this_method": true, "net_moment_μB_per_formula_unit": 0.0, "formation_energy_with_spin_orbit_eV_per_atom": -0.074, "band_gap_with_spin_orbit_eV": 0.0, "states_at_fermi_level_with_spin_orbit_per_eV_per_atom": 0.86, "dimensions_of_bonding": 3, "is_polar": false, "nearest_neighbours_Å": {"Fe–Ir": 2.68, "Ir–Ir": 2.69, "Rh–Ir": 2.69}, "neighbours": {"Fe1 and Fe2": "12 Ir at 2.68 to 2.71 Å [cuboctahedron]", "Rh": "12 Ir (4 at 2.69 and 8 at 2.70 Å) [cuboctahedron]", "Ir1, Ir3 and Ir4": "4 Fe at 2.68 to 2.70 Å and 8 Ir at 2.69 to 2.70 Å [cuboctahedron]", "Ir2": "4 Rh at 2.69 Å and 8 Ir at 2.70 Å [cuboctahedron]", "Ir5": "8 Ir (4 at 2.69 and 4 at 2.70 Å), 2 Rh at 2.70 Å and 2 Fe at 2.71 Å [cuboctahedron]"}, "shortest_distances_of_other_pairs_Å": {"Fe–Fe": 3.79, "Rh–Rh": 3.81, "Fe–Rh": 3.85}, "lowest_mixture_of_other_formulas": [{"formula": "FeIr7", "space_group": "Fm-3m", "share_of_atoms": 0.833, "formation_energy_eV_per_atom": -0.071, "structure_is_from": "Alexandria"}, {"formula": "FeRh", "space_group": "Pm-3m", "share_of_atoms": 0.125, "formation_energy_eV_per_atom": -0.235, "structure_is_from": "the Materials Project"}, {"formula": "FeIr", "space_group": "Pm-3m", "share_of_atoms": 0.042, "formation_energy_eV_per_atom": -0.2, "structure_is_by_analogy": true}], "energy_above_that_mixture_meV_per_atom": 31}, "run_times": {"relaxation_and_ground_state": ["The learned potential PET-OMat, first guess at the structure, which DFT may not use (16 atoms): 9 s on 4 vCPUs (AMD EPYC).", "r²SCAN single point, 2 runs (16 atoms, spin-polarised): 35 s (36 k-points) and 85 s (200 k-points, light settings) on 4 vCPUs (Intel Xeon).", "r²SCAN relaxation, 3 runs (spin-polarised): from 26 s (16 atoms, 196 k-points, 5 steps) to 4.1 min (32 atoms, 352 k-points, 4 steps) on 16 vCPUs (Intel Xeon), summing to 6.0 min.", "r²SCAN single point, 4 runs (16 atoms, 200 k-points, light settings): from 19 s to 48 s (spin-polarised) on 4 vCPUs (Intel Xeon), summing to 2.3 min.", "r²SCAN single point, 14 runs (spin-polarised): from 12 s (16 atoms, 256 k-points, light settings) to 3.6 min (32 atoms, 352 k-points) on 16 vCPUs, summing to 12 min.", "r²SCAN single point with band energies (32 atoms, 352 k-points, bands at 122 k-points, spin-polarised): 6.1 min on 16 vCPUs (Intel Xeon).", "r²SCAN single point with density of states (32 atoms, 50 k-points, 400-point k-mesh for the density of states, spin-polarised): 92 s on 16 vCPUs (Intel Xeon).", "r²SCAN+SOC single point with density of states (32 atoms, 50 k-points, 400-point k-mesh for the density of states): 5.2 min on 16 vCPUs (Intel Xeon).", "Together these used 8.6 vCPU-hours."]}}